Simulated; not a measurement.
{"formula": "Sr6CdSn(BO3)6", "space_group": "R-3", "property": "Seebeck coefficient against doping and temperature", "of": {"carriers": "electrons"}, "method": {"name": "Boltzmann equation at a constant relaxation time, on r²SCAN's bands with spin–orbit coupling", "program": "The DFT code and BoltzTraP2 26.3.1", "known_error": "In our only tests with gaps over 1 eV in r²SCAN, on three oxides and TiCoSb, whose gaps reach 2.2 eV, it fell short of all 14 measured coefficients, typically by a third."}, "notes": ["BoltzTraP2 interpolated the bands from 76 k-points that symmetry leaves distinct, and misses further points near the edges by about 2 meV.", "Each mass is that of one parabolic band with as many electrons and the same conductivity or Seebeck coefficient.", "The values without an axis are for grains of all orientations side by side.", "While one sign of carrier conducts, the coefficient depends on how the relaxation time changes with energy, and not on its length. The second set of values has scattering in proportion to the density of states, which in doped crystals missed measurements by more, nearly always falling short, and sometimes had the wrong sign.", "The highest power factor is sought among the dopings of 10¹⁷ to 10²¹ per cm³ that give the coefficient the carriers' own sign, and leave the Fermi level within 0.5 eV of the gap.", "Doping only moves the Fermi level in the static crystal's bands, which is crude at 10²¹ per cm³. Phonon drag and polarons are left out, and whether the crystal can be so doped or so heated isn't calculated.", "The remaining notes are on the crystal's structure and ground state.", "The gap in r²SCAN is typically 20 to 30% too narrow, by our tests."], "caution": "Some of these results are doubtful; see the notes after them.", "structure": {"cell": {"a": 12.254, "c": 9.199}, "sites": [["Sr", "18f", 0.0324, 0.4661, 0.3078], ["Cd", "3a", 0, 0, 0], ["Sn", "3b", 0, 0, 0.5], ["B", "18f", 0.0573, 0.1916, 0.2392], ["O", "18f", 0.0105, 0.264, 0.1868], ["O", "18f", 0.0285, 0.8677, 0.1591], ["O", "18f", 0.0371, 0.1591, 0.3874]], "relaxed_in": "r²SCAN", "starting_structure": "a calculated one from the Materials Cloud three-dimensional crystals database, as copied in the data set Massive Atomic Diversity"}, "values": {"net_doping_per_cm3": [1e+18, 1e+19, 1e+20, 1e+21], "seebeck_coefficient_microvolt_per_K": {"300 K": [-424, -232, -79, null], "600 K": [-515, -319, -140, null], "900 K": [-569, -371, -185, -47]}, "seebeck_coefficient_with_scattering_by_density_of_states_microvolt_per_K": {"300 K": [-373, -186, -50, null], "600 K": [-463, -268, -97, null], "900 K": [-514, -317, -134, -5]}, "seebeck_coefficient_by_axis_microvolt_per_K": {"a": {"300 K": [-424, -231, -79, null], "600 K": [-514, -318, -139, null], "900 K": [-567, -370, -183, -42]}, "c": {"300 K": [-424, -232, -80, null], "600 K": [-516, -320, -142, null], "900 K": [-571, -374, -188, -55]}}, "conductivity_over_relaxation_time_1e18_per_ohm_m_s": {"300 K": [0.047, 0.47, 4.4, null], "600 K": [0.045, 0.45, 4.3, null], "900 K": [0.043, 0.42, 4.1, 29]}, "conductivity_over_relaxation_time_by_axis_1e18_per_ohm_m_s": {"a": {"300 K": [0.044, 0.44, 4.2, null], "600 K": [0.042, 0.42, 4.0, null], "900 K": [0.04, 0.4, 3.8, 26]}, "c": {"300 K": [0.052, 0.52, 5.0, null], "600 K": [0.05, 0.5, 4.8, null], "900 K": [0.048, 0.48, 4.6, 36]}}, "fermi_level_above_the_conduction_band_bottom_eV": {"300 K": [-0.06, 0.0, 0.12, null], "600 K": [-0.18, -0.06, 0.11, null], "900 K": [-0.32, -0.14, 0.07, 0.49]}, "conductivity_mass_in_electron_masses": {"300 K": [0.6, 0.6, 0.63, null], "600 K": [0.63, 0.63, 0.66, null], "900 K": [0.66, 0.67, 0.69, 0.96]}, "seebeck_mass_in_electron_masses": {"300 K": [0.58, 0.58, 0.59, null], "600 K": [0.59, 0.59, 0.6, null], "900 K": [0.6, 0.6, 0.6, 0.53]}, "highest_power_factor_over_relaxation_time_1e10_W_per_m_K2_s": {"300 K": 3.1, "600 K": 8.4, "900 K": 15}, "doping_at_that_power_factor_per_cm3": {"300 K": 4e+19, "600 K": 1e+20, "900 K": 2e+20}, "seebeck_coefficient_at_that_power_factor_microvolt_per_K": {"300 K": -131, "600 K": -140, "900 K": -144}, "gap_of_these_bands_eV": 4.45}, "ground_state": {"method": "r²SCAN", "program": "dft", "energy_above_hull_meV_per_atom": 0, "magnetic_order": "none"}, "notes_on_the_results": {"notes": ["The bands have a gap of 4.45 eV, against a gap of 4.45 eV without spin–orbit coupling.", "Within 0.3 eV of their bottom, the conduction bands have minima at Γ (one valley).", "A null Seebeck coefficient at one doping is where the Fermi level would lie over 0.5 eV beyond the gap, which wasn't calculated."]}, "run_times": {"this_property": ["r²SCAN+SOC single point with band energies, 3 runs (32 atoms, 3×3×3 k-mesh): from 30 s (bands at 19 k-points) to 53 s (bands at 70 k-points) on 16 vCPUs (Intel Xeon), summing to 2.0 min.", "BoltzTraP2, band interpolation and Boltzmann transport (32 atoms, 18 bands, 76 irreducible k-points): 5 s on 4 vCPUs (AMD EPYC).", "BoltzTraP2, band interpolation and search for valleys (32 atoms, 18 bands, 76 irreducible k-points): 2 s on 4 vCPUs (AMD EPYC).", "Together these used 32 vCPU-minutes."]}}